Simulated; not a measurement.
{"material": "Tl(0001) on B-ended Ta₂B(001) (CuAl₂ structure)", "family": "metal films on borides", "design": {"metal": "Tl(0001)", "substrate": "Ta2B(001):B"}, "interface": "Tl(0001) on B-ended Ta₂B(001) (CuAl₂ structure)", "metal_structure": "hcp", "model": "A clean film on a clean face, at 0 K. It is strained to a common cell with at least six of its atoms to a layer, and never to a smaller one or a multiple of that, even where the two lattices match, so it usually meets the face at many different sites. The work of adhesion is the work to part them, or twice the metal's surface energy if that is less. The contact angle follows from it by the Young–Dupré equation.", "method": "r²SCAN+rVV10 with PAW at 450 eV, in the DFT code. The learned potential PET-MAD searched for the face's reconstruction and the film's placing, and DFT relaxed the lowest that it found, with the ceramic's lower half held and the film's outer layers rigid. There is no dipole correction. Each material's crystal and surface energy, and an insulator's band edges, were calculated once beforehand, and aren't among this design's timed runs.", "check_against_measurements": {"summary": "The work of adhesion was compared with published wetting, mostly read at second hand (Samsonov 1973, Passerone 2006 and 2007, and others). Nearly all is of liquid drops, whose works were divided by 0.78, the median ratio of the liquids' measured tensions to the calculated surface energies. On 18 pairs, changes were 1.21 J/m² off, against 1.36 for predicting none. All 18 were calculated to wet fully, though 13 were measured at over 90°, perhaps on oxidised faces. Each value is then twice the metal's surface energy, whatever the substrate. With one disputed pair, Cu on TiB₂, the method is no better than predicting no change. The height is unchecked. Those pairs are all on TiB₂, ZrB₂ and HfB₂, so the other borides are unchecked, as are films of Sb, Bi and compounds.", "properties": {"work of adhesion": {"bar": "missed, with an error in a change of 1.21 J/m² where at most 0.45 was allowed, and 55% of signs right where 80% were needed", "least_change_taken_as_resolved": "1.3 J/m²"}}}, "known_limit": "The work to part is the strained film's, while the metal's surface energy is the unstrained one. The contact angle, the cap on the work of adhesion and any interface energy therefore mix the two, and may be biased where the strain changes the film's area by over 5%, as it does in this cell. The size of that bias wasn't calculated.", "warnings": ["This face's ending names its highest atoms, or an ionic crystal's highest cation, which needn't make up its whole outer plane."], "work_of_adhesion_J_per_m2": 0.94, "work_to_part_J_per_m2": 1.65, "work_to_part_before_sides_relax_J_per_m2": 1.75, "work_to_part_by_PET_MAD_J_per_m2": 1.33, "given_back_as_sides_relax_J_per_m2": {"film": 0.09, "ceramic": 0.01}, "contact_angle_degrees": 0, "metal_surface_energy_J_per_m2": 0.47, "ceramic_surface_energy_mean_of_both_faces_J_per_m2": 3.34, "first_layer_above_highest_ceramic_atom_angstrom": 2.21, "first_layer_to_nearest_ceramic_atom": {"Tl–Ta": {"least_angstrom": 3.02, "mean_angstrom": 3.19, "film_atoms": 10, "film_atoms_near_the_least": 6, "near_means_within_angstrom": 0.35}, "Tl–B": {"least_angstrom": 2.48, "mean_angstrom": 2.82, "film_atoms": 10, "film_atoms_near_the_least": 8, "near_means_within_angstrom": 0.35}}, "in_the_top_angstrom_of_a_cell_of_the_bare_face": "2 B and 4 Ta", "area_angstrom2": 100.1, "film_principal_strains": [-0.0068, -0.0443], "angle_as_laid_between_film_shortest_in_plane_bond_and_face_shortest_repeat_degrees": 0.0, "k_mesh": [5, 2, 1], "crystals": ["Ta₂B is indexed in I4/mcm, with a = 5.775 Å, c = 4.853 Å, as DFT relaxed it. It started from the Crystallography Open Database's entry 1511330, which PET-MAD relaxed first."], "structure_relaxed_by_PET_MAD": {"cell_angstrom": [[5.775, 0.0, 0.0], [0.0, 17.326, 0.0], [0.0, 0.0, 29.887]], "elements": ["Ta", "Ta", "Ta", "Ta", "Ta", "Ta", "Ta", "Ta", "Ta", "Ta", "Ta", "Ta", "B", "B", "B", "B", "B", "B", "Ta", "Ta", "Ta", "Ta", "Ta", "Ta", "Ta", "Ta", "Ta", "Ta", "Ta", "Ta", "B", "B", "B", "B", "B", "B", "Ta", "Ta", "Ta", "Ta", "Ta", "Ta", "Ta", "Ta", "Ta", "Ta", "Ta", "Ta", "B", "B", "B", "B", "B", "B", "Ta", "Ta", "Ta", "Ta", "Ta", "Ta", "Ta", "Ta", "Ta", "Ta", "Ta", "Ta", "B", "B", "B", "B", "B", "B", "Tl", "Tl", "Tl", "Tl", "Tl", "Tl", "Tl", "Tl", "Tl", "Tl", "Tl", "Tl", "Tl", "Tl", "Tl", "Tl", "Tl", "Tl", "Tl", "Tl", "Tl", "Tl", "Tl", "Tl", "Tl", "Tl", "Tl", "Tl", "Tl", "Tl", "Tl", "Tl", "Tl", "Tl", "Tl", "Tl", "Tl", "Tl", "Tl", "Tl"], "positions_angstrom": [[4.829, 1.934, 5.5], [4.829, 7.709, 5.5], [4.829, 13.484, 5.5], [0.947, 3.842, 5.5], [0.947, 9.617, 5.5], [0.947, 15.392, 5.5], [1.934, 0.948, 5.5], [1.934, 6.723, 5.5], [1.934, 12.498, 5.5], [3.841, 4.83, 5.501], [3.841, 10.606, 5.501], [3.841, 16.381, 5.501], [2.888, 2.888, 6.632], [2.888, 8.663, 6.632], [2.888, 14.438, 6.632], [0.0, 0.001, 6.638], [0.0, 5.776, 6.638], [0.0, 11.551, 6.638], [1.92, 4.808, 7.89], [1.92, 10.583, 7.89], [1.92, 16.358, 7.89], [4.807, 3.856, 7.889], [4.807, 9.631, 7.889], [4.807, 15.406, 7.889], [3.855, 0.968, 7.889], [3.855, 6.743, 7.889], [3.855, 12.519, 7.889], [0.968, 1.92, 7.89], [0.968, 7.696, 7.89], [0.968, 13.471, 7.89], [0.0, 0.0, 9.082], [0.0, 5.775, 9.082], [0.0, 11.55, 9.082], [2.888, 2.888, 9.082], [2.888, 8.663, 9.082], [2.888, 14.438, 9.082], [4.796, 1.916, 10.345], [4.806, 7.691, 10.343], [4.805, 13.467, 10.342], [0.967, 3.861, 10.343], [0.978, 9.636, 10.345], [0.973, 15.412, 10.341], [1.909, 0.975, 10.346], [1.915, 6.748, 10.342], [1.92, 12.525, 10.343], [3.858, 4.803, 10.343], [3.867, 10.579, 10.346], [3.857, 16.354, 10.344], [2.881, 2.88, 11.61], [2.895, 8.668, 11.606], [2.892, 14.44, 11.621], [5.769, 0.006, 11.607], [5.772, 5.778, 11.622], [5.784, 11.543, 11.611], [1.901, 4.796, 12.795], [1.92, 10.577, 12.813], [1.902, 16.343, 12.802], [4.785, 3.871, 12.8], [4.808, 9.638, 12.817], [4.795, 15.419, 12.802], [3.857, 0.978, 12.818], [3.869, 6.759, 12.801], [3.88, 12.535, 12.797], [0.97, 1.913, 12.816], [0.987, 7.679, 12.805], [0.987, 13.458, 12.797], [5.772, -0.003, 13.434], [5.776, 5.77, 13.469], [5.785, 11.552, 13.446], [2.88, 2.893, 13.446], [2.893, 8.663, 13.433], [2.89, 14.434, 13.467], [5.968, 3.855, 15.616], [3.037, 2.162, 15.802], [5.649, 7.449, 15.635], [2.957, 5.632, 15.559], [5.613, 10.842, 15.811], [2.748, 9.091, 15.819], [5.69, 14.274, 15.567], [2.678, 12.529, 15.6], [5.913, 17.746, 15.816], [3.012, 16.103, 15.64], [2.599, 4.186, 18.556], [5.509, 2.469, 18.767], [2.568, 7.594, 18.756], [5.465, 5.891, 18.528], [2.544, 11.132, 18.738], [5.45, 9.342, 18.811], [2.543, 14.561, 18.513], [5.424, 12.857, 18.62], [2.612, 18.015, 18.814], [5.464, 16.266, 18.714], [4.654, 4.156, 21.628], [1.767, 2.423, 21.628], [4.654, 7.621, 21.628], [1.767, 5.888, 21.628], [4.654, 11.086, 21.628], [1.767, 9.354, 21.628], [4.654, 14.551, 21.628], [1.767, 12.819, 21.628], [4.654, 18.016, 21.628], [1.767, 16.284, 21.628], [0.804, 4.156, 24.387], [3.692, 2.423, 24.387], [0.804, 7.621, 24.387], [3.692, 5.888, 24.387], [0.804, 11.086, 24.387], [3.692, 9.354, 24.387], [0.804, 14.551, 24.387], [3.692, 12.819, 24.387], [0.804, 18.016, 24.387], [3.692, 16.284, 24.387]]}, "structure_relaxed_by_DFT": {"cell_angstrom": [[5.775, 0.0, 0.0], [0.0, 17.326, 0.0], [0.0, 0.0, 29.887]], "elements": ["Ta", "Ta", "Ta", "Ta", "Ta", "Ta", "Ta", "Ta", "Ta", "Ta", "Ta", "Ta", "B", "B", "B", "B", "B", "B", "Ta", "Ta", "Ta", "Ta", "Ta", "Ta", "Ta", "Ta", "Ta", "Ta", "Ta", "Ta", "B", "B", "B", "B", "B", "B", "Ta", "Ta", "Ta", "Ta", "Ta", "Ta", "Ta", "Ta", "Ta", "Ta", "Ta", "Ta", "B", "B", "B", "B", "B", "B", "Ta", "Ta", "Ta", "Ta", "Ta", "Ta", "Ta", "Ta", "Ta", "Ta", "Ta", "Ta", "B", "B", "B", "B", "B", "B", "Tl", "Tl", "Tl", "Tl", "Tl", "Tl", "Tl", "Tl", "Tl", "Tl", "Tl", "Tl", "Tl", "Tl", "Tl", "Tl", "Tl", "Tl", "Tl", "Tl", "Tl", "Tl", "Tl", "Tl", "Tl", "Tl", "Tl", "Tl", "Tl", "Tl", "Tl", "Tl", "Tl", "Tl", "Tl", "Tl", "Tl", "Tl", "Tl", "Tl"], "positions_angstrom": [[4.829, 1.934, 5.5], [4.829, 7.709, 5.5], [4.829, 13.484, 5.5], [0.947, 3.842, 5.5], [0.947, 9.617, 5.5], [0.947, 15.392, 5.5], [1.934, 0.948, 5.5], [1.934, 6.723, 5.5], [1.934, 12.498, 5.5], [3.841, 4.83, 5.501], [3.841, 10.606, 5.501], [3.841, 16.381, 5.501], [2.888, 2.888, 6.632], [2.888, 8.663, 6.632], [2.888, 14.438, 6.632], [0.0, 0.001, 6.638], [0.0, 5.776, 6.638], [0.0, 11.551, 6.638], [1.92, 4.808, 7.89], [1.92, 10.583, 7.89], [1.92, 16.358, 7.89], [4.807, 3.856, 7.889], [4.807, 9.631, 7.889], [4.807, 15.406, 7.889], [3.855, 0.968, 7.889], [3.855, 6.743, 7.889], [3.855, 12.519, 7.889], [0.968, 1.92, 7.89], [0.968, 7.696, 7.89], [0.968, 13.471, 7.89], [0.0, 0.0, 9.082], [0.0, 5.775, 9.082], [0.0, 11.55, 9.082], [2.888, 2.888, 9.082], [2.888, 8.663, 9.082], [2.888, 14.438, 9.082], [4.803, 1.922, 10.312], [4.814, 7.697, 10.31], [4.811, 13.472, 10.31], [0.961, 3.853, 10.31], [0.973, 9.628, 10.311], [0.964, 15.402, 10.31], [1.915, 0.964, 10.312], [1.924, 6.739, 10.309], [1.926, 12.515, 10.31], [3.852, 4.81, 10.31], [3.861, 10.585, 10.312], [3.849, 16.359, 10.31], [2.874, 2.88, 11.53], [2.9, 8.669, 11.529], [2.887, 14.437, 11.536], [5.761, 0.006, 11.53], [5.773, 5.775, 11.536], [5.788, 11.543, 11.53], [1.912, 4.804, 12.749], [1.94, 10.588, 12.749], [1.896, 16.355, 12.75], [4.784, 3.856, 12.751], [4.826, 9.621, 12.748], [4.802, 15.406, 12.75], [3.833, 0.958, 12.748], [3.853, 6.74, 12.744], [3.875, 12.519, 12.748], [0.944, 1.927, 12.748], [0.988, 7.693, 12.743], [0.967, 13.47, 12.745], [5.755, 0.003, 13.378], [5.773, 5.778, 13.403], [5.794, 11.547, 13.381], [2.867, 2.882, 13.379], [2.907, 8.663, 13.379], [2.884, 14.434, 13.404], [6.026, 3.95, 15.506], [3.145, 2.314, 15.773], [5.454, 7.62, 15.484], [2.88, 5.762, 15.519], [5.418, 11.018, 15.785], [2.53, 9.187, 15.783], [5.727, 14.418, 15.529], [2.567, 12.59, 15.488], [6.03, 17.88, 15.776], [3.123, 16.247, 15.518], [2.669, 4.13, 18.585], [5.607, 2.394, 18.687], [2.619, 7.528, 18.674], [5.525, 5.823, 18.35], [2.588, 11.049, 18.648], [5.485, 9.263, 18.669], [2.597, 14.492, 18.358], [5.478, 12.795, 18.651], [2.709, 17.93, 18.706], [5.524, 16.186, 18.604], [4.635, 4.148, 21.517], [1.747, 2.415, 21.517], [4.635, 7.613, 21.517], [1.747, 5.88, 21.517], [4.635, 11.078, 21.517], [1.747, 9.346, 21.517], [4.635, 14.543, 21.517], [1.747, 12.811, 21.517], [4.635, 18.008, 21.517], [1.747, 16.276, 21.517], [0.785, 4.148, 24.275], [3.672, 2.415, 24.275], [0.785, 7.613, 24.275], [3.672, 5.88, 24.275], [0.785, 11.078, 24.275], [3.672, 9.346, 24.275], [0.785, 14.543, 24.275], [3.672, 12.811, 24.275], [0.785, 18.008, 24.275], [3.672, 16.276, 24.275]]}, "work_of_adhesion_is_capped": "The calculated work to part is larger than the metal's own work of cohesion, so the work of adhesion is the latter. The work to part is the interface's, and a margin of under about 0.1 J/m² doesn't settle which would break first.", "run_times": ["search of a film's placings with PET-MAD (112 atoms): 64 s on 16 vCPUs (AMD EPYC).", "r²SCAN+rVV10 relaxation of a slab, 5 runs (40 to 112 atoms): 34 to 246 s each on 16 vCPUs (AMD EPYC)."]}